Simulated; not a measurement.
{"formula": "Ti3Zn5", "space_group": "I4/mmm", "property": "magnetic ground state among collinear orders", "method": {"name": "r²SCAN", "program": "dft", "known_error": "On metals with no moment on V to Ni or in an f shell in our tests, it told rightly whether a magnet has a net moment or is an antiferromagnet in 4 of 7, gave moments to 7 of 18 that have no magnetic order, and made weak magnets' moments several times too large. Its competing phases and elements may have used any of our builds. Put on one zero, their energies agreed within 0.13 meV per atom in nine of ten, but about one magnetic run in fifty ended in another state."}, "notes": ["The moments are spins alone, and a site's is that within a sphere whose radius is about 0.4 of its atom's shortest bond.", "A label such as Ti1 counts that element's sites, in the structure's order.", "r²SCAN can give a metal moments that are too large, or that the real one lacks, and can choose the wrong order."], "caution": "Some of these results are doubtful; see the notes after them.", "structure": {"cell": {"a": 4.07, "c": 14.487}, "sites": [["Ti", "2a", 0, 0, 0], ["Ti", "4e", 0, 0, 0.2491], ["Zn", "2b", 0, 0, 0.5], ["Zn", "8g", 0, 0.5, 0.1209]], "relaxed_in": "r²SCAN", "starting_structure": "a calculated one from the Alexandria database"}, "values": {"magnetic_order": "ferrimagnetic", "kind_of_order_is_decided_in_this_method": true, "net_moment_μB_per_formula_unit": 0.93, "magnetisation_T": 0.09, "site_moments_μB": {"Ti1": -0.61, "Ti2": 0.71}, "spin_polarisation_at_fermi_level_percent": -23, "list_of_orders": [{"order": "the ground state's order (spins opposed in none of the Ti2–Ti2 pairs at 2.88 Å, all of the Ti1–Ti2 pairs at 3.61 Å and none of the Ti1–Ti1 pairs at 4.07 Å)", "energy_meV_per_magnetic_atom": 0}, {"order": "spins opposed in half of the Ti2–Ti2 pairs at 2.88 Å, all of the Ti1–Ti2 pairs at 3.61 Å and all of the Ti1–Ti1 pairs at 4.07 Å (0.2 to 0.7 μB on Ti)", "energy_meV_per_magnetic_atom": 20}, {"order": "spins opposed in half of the Ti2–Ti2 pairs at 2.88 Å (0.6 μB on only 2/3 of the Ti)", "energy_meV_per_magnetic_atom": 20}, {"order": "spins opposed in all of the Ti2–Ti2 pairs at 2.88 Å, none of the Ti1–Ti2 pairs at 3.61 Å and none of the Ti1–Ti1 pairs at 4.07 Å (0.2 μB on Ti)", "energy_meV_per_magnetic_atom": 35}]}, "ground_state": {"method": "r²SCAN", "program": "dft", "energy_above_hull_meV_per_atom": 79}, "notes_on_the_results": {"notes": ["By their coarse meshes of k-points, the list's energies can be several meV off.", "The polarisation is averaged over about 0.1 eV, and is negative since it favours the minority spin.", "Spins are parallel out to 2.88 Å, and opposed in all of the Ti1–Ti2 pairs at 3.61 Å and in none of the Ti1–Ti1 pairs at 4.07 Å.", "This is the lowest state found from ten collinear starts. The list's distances and energies, per Ti, are from rougher runs with fewer k-points, on the structure relaxed from parallel spins. Some spins of a parallel start turned over by themselves, so there is no relaxed parallel state to compare with. The list leaves out further states, from +26 up."]}}